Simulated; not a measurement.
{"formula": "Y3RuGa", "space_group": "Fmmm", "property": "Bader charges", "method": {"name": "r²SCAN, with Bader's analysis of the density", "program": "our DFT code", "known_error": "In our tests on over 100 crystals, our DFT code's and VASP's mean charges of an element differed by 0.01 e in the median, and by about 0.3 e at most, in perchlorates, where our DFT code's match a calculation with all the electrons."}, "notes": ["Sites are numbered by element in the order of the structure's list, and are given only where an element's atoms differ by 0.05 e or more.", "A Bader charge is not an oxidation state: in a salt it's usually smaller, and in an alloy it also counts how the atoms share the space.", "Our own script averages the atoms' charges, and gives any maximum of the density on a bond between two like atoms of a non-metal or metalloid to those atoms.", "Electrons between the atoms, as in an electride, count as an atom's unless the density has a maximum there."], "values": {"mean_charges_e": {"Y": 1.37, "Ru": -2.4, "Ga": -1.7}, "charges_of_unlike_sites_e": {"Y1": 1.46, "Y2": 1.32}, "mean_basin_volumes_Å3": {"Y": 18.2, "Ru": 31.8, "Ga": 32.7}}, "structure": {"cell": {"a": 6.437, "b": 9.391, "c": 15.757}, "sites": [["Y", "8i", 0, 0, 0.1957], ["Y", "16m", 0, 0.186, 0.3944], ["Ru", "8f", 0.25, 0.25, 0.25], ["Ga", "8g", 0.1912, 0, 0]], "relaxed_in": "r²SCAN", "starting_structure": "a calculated one from the Alexandria database"}, "ground_state": {"method": "r²SCAN", "program": "our DFT code", "energy_above_hull_meV_per_atom": 46, "magnetic_order": "none"}, "run_times": {"this_property": ["Our DFT code, r²SCAN single point with Bader charges (10 atoms, 384 k-points): 39 s on 4 vCPUs (AMD EPYC)."]}}